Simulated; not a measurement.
{"formula": "CuNb3O8", "space_group": "P2_1/c", "property": "point defect", "of": {"defect": "interstitial Nb"}, "method": {"name": "HSE06 supercell at one k-point, with the atoms held where r²SCAN left them after a search in PBEsol, and corrected for its size", "program": "VASP 6.6.1, with our DFT code for the band gap and the permittivities, and pydefect 0.10.1 for the correction"}, "notes": ["Charges from +3 to −1 were calculated, in a supercell of 96 atoms whose images lie 9.1 Å apart. There, at one mean-value k-point, away from Γ, VASP relaxed 14 defect structures with PBEsol, and then, with r²SCAN, the best at each charge that the defect held. A relaxation stops, often at its first step in the second functional, once it is predicted to gain under 4 meV more in the first or 8 meV in the second, and that gain is counted. One that runs out of steps may have up to 50 meV left. The size correction (after Kumagai and Oba) uses a static permittivity of 28 to 54 by axis.", "VASP then ran HSE06 on five of the defect's structures and on the perfect cell, with the atoms held. Those are the states that were stable in r²SCAN or might become so, with any other spin that lay lowest in PBEsol but that neither of the two could hold, and the hybrid hasn't tested any other charge. The valence-band top is the perfect cell's highest level, moved by r²SCAN's step from its k-point to the true top, and the gap of 1.8 eV is HSE06's by our DFT code.", "Where Nb has a partly filled d or f shell, its levels are less sure, since its structures and spins come from semilocal functionals, and a hybrid too can misplace such a shell.", "Each charge's spin was chosen at a k-point that splits degenerate levels, and in PBEsol unless another came close there, so a higher one may be the true one. Only its likeliest places were calculated, so a lower one may have been missed. Only the nearest neighbours are listed, so longer bonds may be left out.", "The remaining notes are on the crystal's structure and ground state.", "r²SCAN binds monovalent Cu in oxides too weakly against divalent Cu and the metal, by about 0.1 eV for each Cu atom in our test against measurement. So it makes Cu₂O unstable against CuO and Cu, though the real one is stable.", "r²SCAN puts Cu's and Ag's filled d levels too high, so such a compound's gap is typically 0.8 to 1.5 eV too narrow, and can close."], "caution": "Some of these results are doubtful; see the notes after them.", "structure": {"cell": {"a": 7.523, "b": 5.047, "c": 15.314, "beta": 107.35}, "sites": [["Cu", "4e", 0.2409, 0.244, 0.0801], ["Nb", "4e", 0.0164, 0.7448, 0.1645], ["Nb", "4e", 0.2478, 0.7494, 0.4242], ["Nb", "4e", 0.4911, 0.2378, 0.3324], ["O", "4e", 0.0032, 0.0692, 0.0987], ["O", "4e", 0.0849, 0.581, 0.7844], ["O", "4e", 0.1475, 0.0734, 0.4527], ["O", "4e", 0.2349, 0.6025, 0.1549], ["O", "4e", 0.2782, 0.0781, 0.8452], ["O", "4e", 0.3507, 0.6028, 0.5387], ["O", "4e", 0.416, 0.0724, 0.2182], ["O", "4e", 0.4585, 0.5737, 0.8995]], "relaxed_in": "r²SCAN", "starting_structure": "a calculated one from the Materials Project"}, "values": {"host_band_gap_eV": 1.77}, "ground_state": {"method": "r²SCAN", "program": "our DFT code", "energy_above_hull_meV_per_atom": 18, "magnetic_order": "none"}, "notes_on_the_results": {"notes": ["The study in r²SCAN has these doubts. At a charge of +3, but for the move of the valence-band top to HSE06's, holes are bound hardly more deeply than in the perfect crystal, if at all, and may lie on the host. So that charge isn't counted. A separate search, for the crystal's doping limits, found this defect lower, with a formation energy at the valence-band top of 2.57 eV at a charge of +5 and 3.49 eV at +4. So which charges are stable isn't settled, nor is any level or energy that this undercuts. Whether a charge more positive than +1 is stable isn't known, since that turns on an energy that this method can't give. The hybrid ran only on its structures, so a level beside a charge of +5, +4 and +3 isn't settled here either.", "As the Fermi level rises through the gap, the defect's charge seems to go from +3 to +1, then 0, then −1. (+3/+1) isn't settled, and came out 0.72 eV above the valence-band top and 1.06 eV below the conduction-band bottom. It takes more than one electron at once, but there the charge +2 lies 0.05 eV higher, so near that a negative U isn't shown. (+1/0) lies 1.27 eV above the valence-band top and 0.51 eV below the conduction-band bottom. (0/−1) lies 1.36 eV above the valence-band top and 0.42 eV below the conduction-band bottom.", "Counting from the valence-band top, the study from r²SCAN's energies, in the same gap, has (+3/+1) at 0.89 eV; (+1/0) at 1.34 eV; (0/−1) at 1.40 eV. Not all of that study's levels are settled.", "At a charge of +3, it has 6 O at 1.96 to 2.17 Å, and one Cu atom has moved 0.8 Å away from it. At a charge of +1, it has 6 O at 2.03 to 2.25 Å, and one Cu atom has moved 1.0 Å away from it. At a charge of 0, with one unpaired electron and 60% of the atoms' spin on two Nb, it has 6 O at 2.09 to 2.22 Å, and one Cu atom has moved 1.0 Å away from it. At a charge of −1, it has 6 O at 2.09 to 2.21 Å, and one Cu atom has moved 0.9 Å away from it.", "At a charge of +2, HSE06 leaves a force of 0.9 eV/Å, net of any in the perfect cell, on an atom of a localised state that misses being stable by 0.05 eV, so that state might gain up to some tenths of an eV by relaxing.", "The charge 0 is stable by only 0.05 eV, which is within this method's error, so it may not be stable at all."], "on_the_method": {"known_error": "This sort of defect wasn't checked systematically, but donors' levels deeper than 0.1 eV were 0.3 eV from measured ones on average, and anion vacancies' 0.5 eV."}}, "run_times": {"this_property": ["Our DFT code, r²SCAN single point (48 atoms, 18 k-points): 26 s on 4 vCPUs (AMD EPYC).", "Our DFT code, HSE06 single point with band energies (48 atoms, 32 k-points, bands at 2 k-points): 9.2 min on 32 vCPUs (AMD EPYC).", "Our DFT code, r²SCAN single point with band energies (48 atoms, 36 k-points, bands at 4 k-points): 18 s on 16 vCPUs (AMD EPYC).", "Our DFT code, r²SCAN DFPT Γ-point phonons, permittivity and Born charges with their ground state (48 atoms, 48 k-points, further k-points of its own for the field's response): 11 min on 16 vCPUs (AMD EPYC).", "pydefect, finite-size charge corrections, 22 runs: 2 to 4 s each on 4 vCPUs, summing to 58 s.", "Its runs, timed or not, include those on the perfect crystal, and the semilocal search for the defect's structures."]}}